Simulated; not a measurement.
{"formula": "ZnO", "space_group": "I4/m", "property": "electric field gradients and quadrupole couplings", "method": {"name": "r²SCAN", "program": "dft", "known_error": "In our tests on 74 crystals, 83 quadrupole couplings of various elements lay typically 10% from the measured ones, and within 25% four times in five, though small ones can be far off."}, "notes": ["The gradients are for atoms at rest. Vzz is the tensor's principal value of largest size. A coupling is the size of eQVzz/h, for the isotope's tabulated quadrupole moment Q (Stone, IAEA, INDC(NDS)-0833, 2021).", "The remaining notes are on the crystal's structure and ground state.", "The gap of an oxide of Zn, Cd, In or tetravalent Sn in r²SCAN is often half the real one."], "caution": "Some of these results are doubtful; see the notes after them.", "values": {"sites": {"Zn": {"Vzz_1e21_V_per_m2": 6.88, "asymmetry": 0.83, "Vzz_axis": "at right angles to c", "isotope": "67Zn", "quadrupole_coupling_size_MHz": 20.3, "highest_NQR_line_MHz": 5.52}, "O": {"Vzz_1e21_V_per_m2": 2.43, "asymmetry": 0.67, "isotope": "17O", "quadrupole_coupling_size_MHz": 1.5, "highest_NQR_line_MHz": 0.42}}}, "measured": ["Measured on ZnO (P63mc): quadrupole coupling 2.406 MHz (for Zn, for ⁶⁷Zn, at 296 K, by nuclear magnetic resonance, on a single crystal)."], "structure": {"cell": {"a": 8.197, "c": 3.338}, "sites": [["Zn", "8h", 0.1158, 0.2912, 0], ["O", "8h", 0.1156, 0.7121, 0]], "relaxed_in": "r²SCAN", "starting_structure": "a calculated one from the Alexandria database"}, "ground_state": {"method": "r²SCAN", "program": "dft", "energy_above_hull_meV_per_atom": 116, "magnetic_order": "none"}, "notes_on_the_results": {"notes": ["Where the asymmetry is near 1, Vzz's sign and axis say little.", "The remaining notes are on the crystal's structure and ground state.", "The crystal lies 116 meV per atom above another structure of this formula, a measured one (COD 2300450) in space group P6_3mc."]}, "run_times": {"this_property": ["r²SCAN single point with electric field gradients (8 atoms, 375 k-points): 12 s on 4 vCPUs (Intel Xeon)."]}}